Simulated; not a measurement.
{"formula": "HgCd3Te4", "space_group": "P-4m2", "property": "point defect", "of": {"defect": "Te vacancy", "site": ["Te", "2g", 0, 0.5, 0.1256]}, "method": {"name": "DD-RSH-CAM supercell at one k-point, with the atoms held where r²SCAN+rVV10 left them after a search in PBEsol, and corrected for its size", "program": "VASP 6.6.1, with our DFT code for the band gap and the permittivities, and pydefect 0.10.1 for the correction", "known_error": "Seven anion vacancies' levels were 0.2 eV from measured ones on average."}, "notes": ["Charges from +2 to −4 were calculated, in a supercell of 48 atoms whose images lie 10.3 Å apart. There, at one mean-value k-point, away from Γ, VASP relaxed 21 defect structures with PBEsol, and then, with r²SCAN+rVV10, the best at each charge that the defect held. A relaxation stops, often at its first step in the second functional, once it is predicted to gain under 4 meV more in the first or 8 meV in the second, and that gain is counted. One that runs out of steps may have up to 50 meV left. The size correction (after Kumagai and Oba) uses a static permittivity of 12.3 to 13.4 by axis. Of two sites it is on the one that is lowest at a charge of +2, by 0.40 eV in PBEsol. Its other charges were started only there, and on another site its levels may differ.", "VASP then ran DD-RSH-CAM on four of the defect's structures and on the perfect cell, with the atoms held. Those are the states that were stable in r²SCAN or might become so, and the hybrid hasn't tested any other charge. The valence-band top is the perfect cell's highest level, moved by r²SCAN's step from its k-point to the true top, and the gap of 1.4 eV is DD-RSH-CAM's by our DFT code. These values leave out spin–orbit coupling, which narrows the ground state's gap by 0.25 eV. DD-RSH-CAM's share of exact exchange falls from 100% at short range to 11% at long range, which is the inverse of the crystal's electronic permittivity, and is half way between at 0.4 Å.", "Only the nearest neighbours are listed, so longer bonds may be left out.", "The remaining notes are on the crystal's structure and ground state.", "The ground state's two gaps alone don't show whether spin–orbit coupling has inverted the bands.", "Without spin–orbit coupling, a narrow gap in r²SCAN+rVV10 of a compound of Sb, Te, Hg or Tl can be too wide as well as too narrow.", "With spin–orbit coupling a gap in r²SCAN+rVV10 is usually too narrow, unless the bands are inverted, so it needn't be nearer the real one than the gap without."], "structure": {"cell": {"a": 4.611, "c": 13.03}, "sites": [["Hg", "1a", 0, 0, 0], ["Cd", "1d", 0, 0, 0.5], ["Cd", "2f", 0.5, 0.5, 0.2501], ["Te", "2g", 0, 0.5, 0.1256], ["Te", "2g", 0, 0.5, 0.625]], "relaxed_in": "r²SCAN+rVV10", "starting_structure": "a calculated one from the Alexandria database"}, "values": {"host_band_gap_eV": 1.44, "stable_charges": [2, 0], "transition_levels": [{"charges": "+2/0", "above_valence_band_eV": 0.69, "below_conduction_band_eV": 0.75}]}, "ground_state": {"method": "r²SCAN+rVV10", "program": "our DFT code", "energy_above_hull_meV_per_atom": 3, "magnetic_order": "none"}, "notes_on_the_results": {"notes": ["As the Fermi level rises through the gap, the defect's charge goes from +2 to 0. (+2/0) lies 0.69 eV above the valence-band top and 0.75 eV below the conduction-band bottom. It takes more than one electron at once (negative U), and there the charge +1 lies 0.72 eV higher by a hydrogen-like estimate. No negative state was found to be stable in the gap (though the crossing (0/−1) lies only 0.32 eV inside the conduction band).", "Counting from the valence-band top, the study from r²SCAN+rVV10's energies, in HSE06's gap of 1.1 eV, has (+2/0) at 0.36 eV. That puts (+2/0) 0.75 eV below HSE06's conduction-band bottom.", "At a charge of +2, its 2 nearest Cd (at first 2.82 Å away) move about 0.65 Å outwards, and its 2 nearest Hg (at first 2.83 Å away) move about 0.7 Å outwards. At a charge of 0, one Hg atom nearby moves 1.9 Å towards the site, and then has 1 Cd at 2.91 Å and 2 Te at 3.43 to 3.49 Å."]}, "run_times": {"this_property": ["Our DFT code, r²SCAN DFPT permittivity and Born charges with their ground state (8 atoms, 128 k-points, further k-points of its own for the field's response): 31 s on 16 vCPUs (AMD EPYC).", "Our DFT code, RPA@r²SCAN dielectric matrix at one q-point with its ground state (8 atoms, 4 k-points, 1,156 empty bands, 150 eV screening cutoff): 32 s on 16 vCPUs (AMD EPYC).", "Our DFT code, DD-RSH-CAM single point (8 atoms, 50 k-points): 61 s on 16 vCPUs (AMD EPYC).", "Our DFT code, r²SCAN single point, 2 runs (8 atoms): 8 s (32 k-points) and 12 s (128 k-points) on 4 vCPUs (AMD EPYC).", "Our DFT code, r²SCAN single point with band energies, 3 runs (8 atoms): from 11 s (100 k-points, bands at 3 k-points) to 29 s (100 k-points, bands at 63 k-points) on 4 vCPUs (AMD EPYC), summing to 52 s.", "Our DFT code, HSE06 single point (8 atoms, 50 k-points): 45 s on 16 vCPUs (AMD EPYC).", "Our DFT code, r²SCAN DFPT Γ-point phonons, permittivity and Born charges with their ground state (8 atoms, 128 k-points, further k-points of its own for the field's response): 83 s on 16 vCPUs (AMD EPYC).", "pydefect, finite-size charge corrections, 27 runs: 2 to 5 s each on 4 vCPUs, summing to 66 s.", "Its runs, timed or not, include those on the perfect crystal, and the semilocal search for the defect's structures."]}}